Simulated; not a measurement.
{"formula": "Li3V2F8", "space_group": "P2_1/c", "property": "electric field gradients and quadrupole couplings", "method": {"name": "r²SCAN+U (U = 1 eV on V)", "program": "dft", "known_error": "In our tests on 74 crystals, none a known magnet or with a U, 83 quadrupole couplings lay typically 10% from the measured ones, but small ones can be far off, and in four salts with nearly degenerate d orbitals Fe's Mössbauer splittings were mostly 1.6 to 3 times too large."}, "notes": ["The gradients are for atoms at rest. Vzz is the tensor's principal value of largest size. A coupling is the size of eQVzz/h, for the isotope's tabulated quadrupole moment Q (Stone, IAEA, INDC(NDS)-0833, 2021). A site's number counts its element's sites in the structure's order.", "The gradients are those of the magnetic state, whose order, uneven filling of the orbitals or slight distortion can give a site a gradient or an asymmetry that the structure's symmetry forbids. Where it makes a site's atoms differ, the largest is given. An NQR line leaves out the hyperfine field of that order, which would split it.", "The remaining notes are on the crystal's structure and ground state.", "r²SCAN+U can choose the wrong magnetic order, or give one to a crystal that really has none."], "caution": "Some of these results are doubtful; see the notes after them.", "structure": {"cell": {"a": 5.614, "b": 5.021, "c": 9.929, "beta": 96.71}, "sites": [["Li", "2a", 0, 0, 0], ["Li", "4e", 0.4624, 0.032, 0.1378], ["V", "4e", 0.1335, 0.0147, 0.3709], ["F", "4e", 0.0622, 0.1879, 0.1873], ["F", "4e", 0.1567, 0.6735, 0.0533], ["F", "4e", 0.2994, 0.1561, 0.9486], ["F", "4e", 0.4143, 0.6401, 0.8025]], "relaxed_in": "r²SCAN+U (U = 1 eV on V)", "starting_structure": "a calculated one from the Alexandria database"}, "values": {"sites": {"Li1": {"Vzz_1e21_V_per_m2": 0.09, "asymmetry": 0.86, "isotope": "7Li", "quadrupole_coupling_size_MHz": 0.083, "highest_NQR_line_MHz": 0.046}, "Li2": {"Vzz_1e21_V_per_m2": 0.13, "asymmetry": 0.34, "isotope": "7Li", "quadrupole_coupling_size_MHz": 0.124, "highest_NQR_line_MHz": 0.063}, "V": {"Vzz_1e21_V_per_m2": -4.5, "asymmetry": 0.83, "Vzz_axis": "at 44° to its shortest bond (to F)", "isotope": "51V", "quadrupole_coupling_size_MHz": 5.65, "highest_NQR_line_MHz": 1.12}, "F1": {"Vzz_1e21_V_per_m2": 5.87, "asymmetry": 0.61}, "F2": {"Vzz_1e21_V_per_m2": -4.12, "asymmetry": 0.76}, "F3": {"Vzz_1e21_V_per_m2": 5.09, "asymmetry": 0.41}, "F4": {"Vzz_1e21_V_per_m2": 5.2, "asymmetry": 0.55}}}, "ground_state": {"method": "r²SCAN+U", "program": "dft", "energy_above_hull_meV_per_atom": 41, "magnetic_order": "ferromagnetic", "kind_of_order_is_decided_in_this_method": false}, "notes_on_the_results": {"notes": ["By Löwdin's projections, V's d orbitals hold 3.27 electrons, and dxy + dx²−y² − (dxz + dyz)/2 − dz² is −0.21, with z along the axis of Vzz. These counts move charge from anions to cations, so they compare only between sites with like neighbours, and to about 0.03 electron. A positive imbalance makes Vzz more positive, but uneven p orbitals, which aren't counted, often outweigh it.", "At Li1, Li2, F1, F2, F3 and F4, a coarser mesh of k-points may change the gradient by up to a quarter, or by 0.04 × 10²¹ V/m² where it is small.", "Where the asymmetry is near 1, Vzz's sign and axis say little.", "The remaining notes are on the crystal's structure and ground state.", "The magnetic order is undecided, since the lowest states are too close to rank with confidence.", "The electrons with a U may settle in several states, and this is the lowest that a search found in this cell.", "The ground state's Fermi level lies about 0.2 eV above a gap of about 0.6 eV, with 2 electrons between them for every 26 atoms, and about 0.2 eV below a gap of about 2.7 eV, with 2 holes between them for every 26 atoms.", "The crystal comes out as a metal with its U, which suits insulators: a U favours moments, and an order of charges or orbitals that would open a gap can be missed."]}, "run_times": {"this_property": ["r²SCAN+U single point with electric field gradients, 2 runs (26 atoms, spin-polarised): 76 s (192 k-points) and 90 s (360 k-points) on 16 vCPUs (Intel Xeon).", "r²SCAN+U single point (26 atoms, 384 k-points, spin-polarised): 2.0 min on 16 vCPUs (Intel Xeon).", "Together these used 77 vCPU-minutes."]}}